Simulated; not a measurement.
{"material": "amorphous SiO₂/largely crystalline HfO₂ with an oxide layer of 75% Sn and 25% Sc", "family": "dipole layers between amorphous silica and largely crystalline hafnia", "design": {"dopant": "Sc", "codopant": "Sn", "share": 75}, "added_cations_1e14_per_cm2": {"Sc": 1.81, "Sn": 5.44}, "method": "Learned potentials made this structure. NEP89 quenched the two films, and PET-MAD relaxed them, and then, with every mass set to 25 u, melted the middle of the stack at 5000 K, held it at 3200 K for 4.5 ps, cooled it to 1400 K in 9 ps and then to 100 K, and relaxed it. r²SCAN at 500 eV (PAW, Γ point, dipole correction) then relaxed it for up to 12 steps, towards 0.12 eV/Å. Atoms tagged 0 stayed where the potentials put them, and those tagged 2 moved as one body. The undoped stacks' and crystalline oxides' values were calculated beforehand in the DFT code, with the same PAW files. A threshold shift is the vacuum step of a blank, which is the same stack with a layer of HfO₂, less this stack's.", "check_against_measurements": "This method missed its check: for six elements, differences between mean shifts were 0.32 V off, where 0.25 was allowed and predicting no change gives 0.44. That supports a large change's direction, and not its size. The other quantities are unchecked. Measured with Sc alone, in other stacks: −0.05 V for a whole film of its oxide, with fixed charge taken out (Adachi et al., ECS Transactions 11(4), 157, 2007). No measured shift was compared for Sn.", "limits": "There is no silicon channel, gate metal or fixed charge, and the layer was put at the interface by hand. The potentials have no explicit long-range electrostatics. PET-MAD's energies favour large dipoles more than r²SCAN's do, so it probably exaggerates differences between layers. The slab's free faces can set its gap. The melt's height is fixed by an assumed volume for each oxide, which the added thickness mostly repeats.", "note": "This is one small glass. Its step scatters from glass to glass by 0.6 to 1.2 V, depending on the layer, so only the mean of many is a prediction. A state's shares are as the DFT code divides it among the atoms, and another division would give other shares.", "zero_of_the_shifts": "The blank only adds HfO₂ to HfO₂, which should shift nothing, yet its vacuum step lies 0.26 ± 0.05 V from that of the stack with no layer, for an unknown cause. So the zero of these shifts is unsure by about that much, and those from the blank were mostly more negative than the measured ones. This layer's mean shift is negative from the blank and positive from the stack with no layer, so the calculation doesn't show which way it moves a threshold.", "threshold_shift_of_all_cells_V": {"mean": -0.063, "standard_error": 0.071, "cells": 120, "mean_from_the_stack_with_no_layer": 0.221}, "left_out_of_the_mean_because": "the gap was under 0.2 eV", "r2SCAN": {"vacuum_step_hafnia_less_silica_eV": -1.028, "slab_gap_eV": 0.038, "highest_filled_state_shares": {"Si": 0.03, "O": 0.68, "Hf": 0.01, "Sn": 0.29, "Sc": 0.0}, "lowest_empty_state_shares": {"Si": 0.01, "O": 0.93, "Hf": 0.02, "Sn": 0.04, "Sc": 0.0}, "threshold_shift_V": 0.407, "largest_force_left_eV_per_angstrom": 0.111, "dopants": {"Sc": {"effective_coordination_number": 4.79, "oxygen_bond_angstrom": 2.036, "share_of_its_oxygens_on_Si": 0.6, "share_of_its_oxygens_on_Hf": 0.4}, "Sn": {"effective_coordination_number": 4.64, "oxygen_bond_angstrom": 2.062, "share_of_its_oxygens_on_Si": 0.48, "share_of_its_oxygens_on_Hf": 0.39}}, "Si_O_Si_bridges": 40, "oxygens_on_one_Si": 16, "O_O_bonds": 0}, "structure_from_the_learned_potentials": {"cell_angstrom": [10.5, 10.5, 30.0], "elements": "Si O O Si Si O O O O Si O O O Si O Si O Si O O O O Si O Si Si Si Si O O Si O O O Si Si Si Si O O O O Si O O O Si O O O O O O O O Si O O O O O O O O O Si O Si O Si O Si O O O Hf O O Hf O Hf Hf Hf O O Hf Hf O Hf O O O Hf O Hf O O O O O Hf Hf O O Hf O Hf O O O O O O Hf Hf O O Hf O O O O O Hf O Hf O O O Hf O Hf O O O Hf Hf O O Hf O O O O O O O Sn O O O O Sn O O O Sn O Sn O O O Sc Sn O Sn Sc", "tags": "01111010111010101101110001110011001101001000010100111111110111100010000121221121212121122221121111212221221111211112212212112222221221121211212111111111111111111111111", "positions_angstrom": [[6.169, 8.598, 8.777], [0.836, 10.484, 11.742], [9.595, 3.218, 9.866], [9.94, 10.043, 11.181], [7.691, 9.017, 13.24], [3.147, 6.063, 7.018], [0.459, 5.063, 10.878], [7.966, 6.501, 6.274], [5.415, 8.081, 10.082], [0.798, 0.728, 15.454], [0.35, 9.882, 16.245], [3.481, 0.656, 8.437], [3.06, 5.22, 11.238], [1.668, 5.991, 7.708], [7.334, 5.876, 16.266], [1.436, 3.488, 6.409], [1.99, 7.266, 11.705], [9.284, 2.408, 13.769], [7.749, 8.847, 8.968], [10.271, 6.178, 13.306], [5.018, 1.322, 10.44], [4.729, 7.095, 12.367], [9.06, 3.06, 6.754], [9.16, 4.525, 7.399], [2.323, 1.757, 8.625], [9.8, 4.001, 11.271], [3.277, 6.43, 12.358], [1.732, 6.018, 10.671], [2.502, 4.258, 5.396], [5.231, 5.897, 5.618], [8.915, 7.917, 9.669], [7.382, 9.851, 14.585], [0.892, 1.212, 9.147], [1.892, 6.64, 9.188], [8.872, 6.424, 12.511], [0.439, 8.822, 17.458], [6.396, 6.218, 6.762], [5.092, 8.51, 11.624], [6.425, 4.864, 7.699], [9.197, 1.808, 7.788], [6.422, 9.161, 12.239], [5.918, 7.503, 7.617], [6.14, 3.351, 7.122], [2.119, 2.193, 7.073], [5.834, 2.175, 8.191], [3.004, 2.852, 9.642], [3.899, 4.96, 6.045], [9.249, 2.644, 17.118], [10.445, 3.09, 5.814], [4.702, 3.563, 6.373], [8.984, 6.501, 20.605], [3.042, 2.031, 12.149], [8.536, 4.869, 11.898], [9.996, 2.793, 12.342], [1.551, 3.283, 14.114], [3.947, 2.603, 10.989], [5.114, 3.615, 11.447], [9.147, 0.709, 10.302], [7.493, 2.953, 6.239], [4.506, 6.366, 15.866], [8.642, 7.184, 11.074], [10.146, 8.886, 10.027], [2.089, 0.459, 14.473], [9.209, 6.753, 8.606], [0.376, 6.528, 6.787], [5.028, 0.92, 8.856], [8.953, 9.635, 12.401], [9.854, 1.72, 9.27], [5.696, 10.062, 8.356], [9.309, 6.097, 7.157], [1.32, 4.409, 7.768], [3.566, 5.355, 15.137], [7.374, 10.142, 22.787], [5.678, 0.568, 21.274], [2.121, 2.407, 24.552], [5.625, 3.778, 23.077], [7.753, 4.224, 18.592], [0.791, 9.506, 18.904], [3.876, 6.362, 24.18], [1.191, 6.826, 19.697], [2.124, 3.777, 23.079], [5.398, 9.744, 18.244], [9.124, 9.028, 23.08], [4.527, 8.994, 20.034], [5.627, 5.216, 24.603], [7.54, 0.513, 20.676], [0.289, 5.42, 20.689], [7.373, 7.616, 22.595], [0.376, 6.363, 24.18], [0.372, 7.615, 22.595], [9.124, 7.658, 24.553], [2.142, 1.463, 20.532], [2.663, 8.218, 19.312], [5.626, 10.467, 24.602], [2.467, 1.984, 18.262], [2.18, 5.169, 15.994], [9.059, 4.0, 20.98], [4.327, 2.263, 19.408], [2.121, 7.657, 24.555], [0.0, 4.514, 18.969], [2.124, 9.027, 23.081], [7.376, 6.363, 24.179], [3.869, 7.615, 22.596], [5.44, 8.219, 17.229], [0.374, 1.114, 24.177], [0.374, 10.141, 22.789], [0.521, 0.316, 20.429], [5.188, 4.542, 18.175], [9.245, 3.836, 14.558], [10.203, 5.378, 16.406], [0.37, 2.365, 22.593], [3.377, 10.45, 18.528], [9.338, 1.389, 20.685], [9.313, 2.778, 19.068], [7.402, 5.125, 20.318], [9.124, 10.466, 24.603], [3.868, 2.365, 22.594], [5.81, 2.627, 17.873], [0.376, 4.892, 22.79], [2.125, 10.466, 24.604], [3.706, 6.458, 19.187], [5.622, 2.408, 24.548], [2.108, 4.434, 21.032], [3.808, 4.565, 19.835], [2.127, 5.215, 24.604], [3.875, 1.114, 24.178], [9.122, 2.408, 24.549], [3.875, 4.892, 22.79], [5.622, 7.658, 24.551], [9.125, 3.779, 23.077], [0.462, 1.591, 18.804], [7.375, 1.115, 24.176], [3.874, 10.141, 22.79], [9.108, 9.351, 20.909], [2.15, 9.388, 20.994], [5.624, 9.029, 23.079], [3.829, 0.408, 20.651], [7.37, 2.367, 22.592], [5.632, 4.359, 20.928], [8.481, 8.037, 19.416], [9.126, 5.217, 24.603], [6.886, 6.753, 19.157], [7.375, 4.894, 22.787], [2.46, 3.984, 18.429], [7.706, 1.979, 13.515], [4.752, 1.179, 14.174], [7.167, 9.595, 19.257], [6.514, 1.122, 15.043], [6.763, 2.932, 16.065], [2.809, 6.054, 13.838], [7.245, 1.841, 19.21], [7.97, 7.398, 13.469], [5.772, 6.286, 17.371], [3.986, 2.247, 16.829], [6.069, 0.637, 16.988], [4.258, 4.001, 14.658], [0.591, 4.907, 14.658], [1.714, 7.797, 17.371], [8.405, 4.277, 16.432], [3.851, 9.473, 11.737], [10.017, 1.226, 14.58], [9.517, 8.095, 17.749], [1.269, 5.62, 17.758], [3.221, 2.318, 14.898], [1.525, 1.813, 16.415], [6.875, 2.617, 11.394], [2.566, 0.168, 12.528]]}, "structure_after_r2SCAN": {"cell_angstrom": [10.5, 10.5, 30.0], "elements": "Si O O Si Si O O O O Si O O O Si O Si O Si O O O O Si O Si Si Si Si O O Si O O O Si Si Si Si O O O O Si O O O Si O O O O O O O O Si O O O O O O O O O Si O Si O Si O Si O O O Hf O O Hf O Hf Hf Hf O O Hf Hf O Hf O O O Hf O Hf O O O O O Hf Hf O O Hf O Hf O O O O O O Hf Hf O O Hf O O O O O Hf O Hf O O O Hf O Hf O O O Hf Hf O O Hf O O O O O O O Sn O O O O Sn O O O Sn O Sn O O O Sc Sn O Sn Sc", "tags": "01111010111010101101110001110011001101001000010100111111110111100010000121221121212121122221121111212221221111211112212212112222221221121211212111111111111111111111111", "positions_angstrom": [[6.169, 8.598, 8.777], [0.753, 10.515, 11.802], [9.587, 3.213, 9.891], [9.882, 10.051, 11.195], [7.637, 9.037, 13.266], [3.147, 6.063, 7.018], [0.426, 5.096, 10.895], [7.966, 6.501, 6.274], [5.439, 8.093, 10.106], [0.786, 0.74, 15.469], [0.329, 9.876, 16.219], [3.481, 0.656, 8.437], [3.031, 5.252, 11.263], [1.668, 5.991, 7.708], [7.324, 5.925, 16.295], [1.436, 3.488, 6.409], [1.926, 7.289, 11.72], [9.283, 2.441, 13.797], [7.749, 8.847, 8.968], [10.223, 6.191, 13.346], [5.033, 1.329, 10.446], [4.663, 7.149, 12.388], [9.06, 3.06, 6.754], [9.16, 4.525, 7.399], [2.323, 1.757, 8.625], [9.782, 4.02, 11.28], [3.22, 6.472, 12.366], [1.705, 6.042, 10.672], [2.502, 4.258, 5.396], [5.231, 5.897, 5.618], [8.903, 7.913, 9.668], [7.365, 9.877, 14.63], [0.892, 1.212, 9.147], [1.892, 6.64, 9.188], [8.833, 6.44, 12.519], [0.388, 8.867, 17.475], [6.396, 6.218, 6.762], [5.055, 8.542, 11.621], [6.425, 4.864, 7.699], [9.197, 1.808, 7.788], [6.345, 9.207, 12.308], [5.918, 7.503, 7.617], [6.14, 3.351, 7.122], [2.119, 2.193, 7.073], [5.834, 2.175, 8.191], [2.998, 2.838, 9.67], [3.899, 4.96, 6.045], [9.122, 2.591, 17.209], [10.445, 3.09, 5.814], [4.702, 3.563, 6.373], [8.909, 6.564, 20.647], [3.048, 1.994, 12.186], [8.508, 4.869, 11.926], [10.0, 2.838, 12.384], [1.563, 3.342, 14.163], [3.937, 2.563, 11.006], [5.088, 3.595, 11.504], [9.121, 0.721, 10.303], [7.493, 2.953, 6.239], [4.556, 6.408, 15.817], [8.621, 7.172, 11.075], [10.123, 8.887, 10.062], [2.09, 0.514, 14.493], [9.209, 6.753, 8.606], [0.376, 6.528, 6.787], [5.028, 0.92, 8.856], [8.878, 9.653, 12.404], [9.854, 1.72, 9.27], [5.696, 10.062, 8.356], [9.309, 6.097, 7.157], [1.32, 4.409, 7.768], [3.532, 5.423, 15.157], [7.297, 10.141, 22.822], [5.6, 0.617, 21.277], [2.043, 2.406, 24.588], [5.547, 3.777, 23.113], [7.672, 4.258, 18.622], [0.724, 9.618, 18.892], [3.799, 6.361, 24.216], [1.091, 6.907, 19.75], [2.046, 3.776, 23.115], [5.359, 9.8, 18.31], [9.046, 9.027, 23.115], [4.442, 9.054, 20.08], [5.549, 5.215, 24.639], [7.478, 0.541, 20.762], [0.216, 5.495, 20.755], [7.295, 7.615, 22.631], [0.299, 6.362, 24.216], [0.294, 7.614, 22.631], [9.046, 7.657, 24.588], [2.036, 1.518, 20.522], [2.592, 8.25, 19.353], [5.548, 10.466, 24.638], [2.42, 2.018, 18.289], [2.165, 5.25, 16.041], [8.972, 4.053, 21.007], [4.272, 2.359, 19.449], [2.044, 7.656, 24.59], [-0.084, 4.595, 19.011], [2.046, 9.026, 23.117], [7.298, 6.362, 24.215], [3.791, 7.614, 22.632], [5.318, 8.266, 17.303], [0.297, 1.113, 24.213], [0.296, 10.14, 22.825], [0.431, 0.308, 20.503], [5.111, 4.626, 18.189], [9.254, 3.842, 14.635], [10.19, 5.399, 16.446], [0.293, 2.364, 22.629], [3.36, 10.543, 18.583], [9.28, 1.435, 20.744], [9.219, 2.842, 19.213], [7.328, 5.21, 20.378], [9.046, 10.465, 24.639], [3.79, 2.364, 22.629], [5.788, 2.714, 17.992], [0.298, 4.891, 22.826], [2.047, 10.464, 24.639], [3.588, 6.492, 19.243], [5.544, 2.407, 24.584], [2.031, 4.488, 21.044], [3.748, 4.614, 19.906], [2.049, 5.214, 24.64], [3.797, 1.113, 24.214], [9.044, 2.407, 24.584], [3.797, 4.89, 22.825], [5.544, 7.657, 24.587], [9.047, 3.778, 23.113], [0.404, 1.734, 18.867], [7.297, 1.114, 24.212], [3.796, 10.14, 22.825], [9.076, 9.397, 20.932], [2.059, 9.44, 21.023], [5.546, 9.028, 23.114], [3.743, 0.466, 20.732], [7.292, 2.366, 22.628], [5.569, 4.421, 20.951], [8.443, 8.092, 19.448], [9.048, 5.216, 24.639], [6.841, 6.806, 19.167], [7.298, 4.893, 22.823], [2.402, 4.021, 18.46], [7.696, 2.022, 13.552], [4.783, 1.249, 14.248], [7.108, 9.633, 19.324], [6.524, 1.134, 15.114], [6.811, 2.978, 16.142], [2.762, 6.086, 13.855], [7.188, 1.906, 19.317], [7.925, 7.416, 13.473], [5.752, 6.35, 17.387], [3.946, 2.336, 16.858], [6.038, 0.721, 17.064], [4.228, 4.053, 14.692], [0.58, 4.962, 14.684], [1.668, 7.844, 17.425], [8.416, 4.34, 16.497], [3.812, 9.514, 11.671], [10.004, 1.255, 14.608], [9.47, 8.135, 17.772], [1.235, 5.666, 17.832], [3.214, 2.339, 14.91], [1.465, 1.818, 16.469], [6.85, 2.612, 11.482], [2.504, 0.136, 12.526]]}, "run_times": ["melt and quench of 2 cells with the learned potential PET-MAD, 64 runs (167 atoms): 2,119 to 5,516 s each on 4 vCPUs (AMD EPYC, Intel Xeon).", "r²SCAN relaxation, 127 runs (167 atoms): 116 to 1,240 s each on 16 vCPUs (AMD EPYC, Intel Xeon).", "HSE06 single point, 4 runs (167 atoms): 439 to 842 s each on 16 vCPUs (AMD EPYC, Intel Xeon)."]}